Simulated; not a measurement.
{"material": "amorphous Si₅₁C₂₁N₁₅H₁₃ at 2.253 g/cm³", "nominal_atomic_percent": {"C": 21.0, "H": 13.0, "N": 15.0, "Si": 51.0}, "how_its_cells_were_made": "Learned potentials (NEPs) cooled 6 melts of about 110 atoms (starting temperature 3300 to 3700 K) at 7.7 to 31 K/ps, at the stated density. Of several coolings of each, the amorphous one of lowest energy was annealed by the learned potential PET-MAD. The amorphous ones were 6 from the NEP fitted to PBEsol. VASP, in r²SCAN+rVV10 without spin, then relaxed each glass's atoms at 0 K. Springs hindered gas molecules from forming while it was hot. The density is an input. So fast a quench leaves far more dangling bonds than a real film has, and the composition may really crystallise or unmix.", "cells": 6, "density": {"method": "It's an input.", "g_per_cm3": 2.25}, "pressure": {"method": "The static pressure at that density, in r²SCAN+rVV10 by our DFT code.", "known_error": "It was within 1.5 GPa of VASP's in 19 films. It depends on the quench, and isn't a prediction of a deposited film's stress.", "gpa": -3.5}, "thermal_conductivity": {"method": "Calculated by the harmonic theory of Allen and Feldman, in r²SCAN+rVV10 without spin, by our plane-wave PAW DFT code. That relaxed each cell's atoms again at its volume, to 0.003 eV/Å, and found its force constants by perturbation theory, at 500 eV and the k-point (¼, ¼, ¼). They were interpolated to 4×4×4 wavevectors, with the long-ranged forces of the Born charges. Those forces are left out in cells 3, 4 and 6, where the filled and empty levels at that k-point, which may be a defect's, lie within 0.5 eV, and the levels there are smeared by 0.05 eV. A mode's diffusivity sums its couplings to the others by the heat flux, and we gave that sum's delta function a Gaussian's standard deviation of 1.5 to 1.6 meV, which is four spacings of the lower half of the modes. The modes have Bose–Einstein statistics, and the structure is frozen at every temperature. Anharmonicity, the long free paths of sound waves, any electrons' heat and a film's interfaces are left out.", "known_error": "It failed its check, and can read far too low. For 17 films of silicon nitride, silicon and carbon at room temperature, it gave a median 0.7 of the measured value, and 0.4 to 1.0 for eight in ten. It told them apart no better than one constant does. Hydrogenated silicon came out at a third of the measured value, and a bulk diamond-like carbon at under a tenth. Three carbon films read 0.8 to 1.5 at room temperature, and 0.4 to 0.9 at 100 K.", "numerical_tests": "In tests on ten networks' cells, more k-points moved the value at 300 K by 1% or less, and the Born charges' forces by up to 3%. Twice the atoms raised silicon's by 11%. VASP's force constants, with our own sum, agreed within about 1% in one cell.", "cautions": ["Some of these results are doubtful; see the notes after them."], "at_300_k_w_per_m_k": 0.77, "its_standard_error_over_the_cells": 0.008, "by_cell_at_300_k_w_per_m_k": {"1": 0.796, "2": 0.747, "3": 0.759, "4": 0.779, "5": 0.783, "6": 0.754}, "thermal_diffusivity_at_300_k_mm2_per_s": 0.442, "by_temperature_w_per_m_k": {"100 K": 0.345, "150 K": 0.514, "200 K": 0.632, "250 K": 0.712, "300 K": 0.77, "400 K": 0.842, "500 K": 0.882, "600 K": 0.907}, "notes_on_the_results": {"cautions": ["In every cell, halving or doubling the Gaussian changes the value at 100 K by 11 to 16%."]}}, "minimum_thermal_conductivity": {"method": "Cahill and Pohl's formula, for comparison, with the speeds of sound from Voigt's averages of VASP's r²SCAN+rVV10 elastic constants. For those a learned potential proposed how the ions follow a strain.", "known_error": "For 17 films, the value at 300 K was a median 0.75 of the measured one, and 0.55 to 1.5 for eight in ten. It told them apart no better than one constant does.", "longitudinal_and_transverse_speeds_km_per_s": [8.27, 5.11], "at_300_k_w_per_m_k": 1.3, "at_high_temperature_w_per_m_k": 1.8}, "thermodynamics": {"method": "Our harmonic sums over the same r²SCAN+rVV10 modes of our DFT code, at constant volume.", "known_error": "They weren't checked against measurements. They leave out anharmonicity, expansion, the glass transition and the configurational entropy.", "heat_capacity_j_per_g_k": {"100 K": 0.209, "150 K": 0.38, "200 K": 0.534, "250 K": 0.666, "300 K": 0.772, "400 K": 0.926, "500 K": 1.02, "600 K": 1.09}, "vibrational_entropy_at_300_k_j_per_k_and_mole_of_atoms": 11.7, "zero_point_energy_mev_per_atom": 110.0}, "vibrations": {"method": "Our sums over the same harmonic r²SCAN+rVV10 modes and Allen–Feldman diffusivities of our DFT code, with the cells pooled. A participation ratio is 1 where all atoms share a mode's energy equally.", "known_error": "They weren't checked against measurements. In four cells of various glasses, VASP's wavenumbers agreed within about 5 cm⁻¹ (root mean square). So small a cell describes the lowest band poorly, and overstates a localised mode's participation ratio.", "columns": ["per cent of the modes", "their mean diffusivity in mm²/s", "per cent of the conductivity at 300 K", "their mean participation ratio at Γ", "per cent of the infrared intensity at Γ, by the Born charges of cells 1, 2 and 5"], "by_wavenumber_per_cm": {"0 to 200": [10.3, 0.933, 35.7, 0.29, 0.9], "200 to 400": [27.9, 0.509, 46.0, 0.39, 4.2], "400 to 600": [20.4, 0.25, 12.9, 0.31, 8.9], "600 to 800": [19.7, 0.114, 3.5, 0.18, 46.0], "800 to 1000": [15.7, 0.112, 1.9, 0.14, 31.9], "1000 to 1200": [1.5, 0.018, 0.0, 0.03, 1.5], "1200 to 1400": [0.2, 0.002, 0.0, 0.01, 0.6], "1400 to 1600": [0.1, 0.0, 0.0, 0.01, 0.0], "1600 to 1800": [0.2, 0.0, 0.0, 0.01, 0.0], "1800 to 2000": [0.2, 0.02, 0.0, 0.01, 3.0], "2000 to 2200": [2.5, 0.003, 0.0, 0.01, 2.1], "2200 to 2400": [1.3, 0.002, 0.0, 0.01, 0.8], "2800 to 3000": [0.1, 0.0, 0.0, 0.01, 0.0], "3400 to 3600": [0.1, 0.0, 0.0, 0.01, 0.0]}}, "dielectric_response": {"method": "Perturbation theory in r²SCAN+rVV10 by our DFT code, on a shifted 2×2×2 mesh, with the ions' part from the harmonic modes at Γ. One soft mode can dominate that part in a cell, so these are medians over cells 1, 2 and 5.", "known_error": "These weren't checked against measurements, and defect levels in a quenched cell's gap can inflate them. In 16 cells the electronic constant was a median 7% above that of a method in VASP, and the static one 11%.", "electronic_dielectric_constant": 7.47, "static_dielectric_constant": 11.3, "mean_born_charges_e": {"C": -2.6, "H": -0.52, "N": -2.88, "Si": 2.05}}, "run_times": ["r²SCAN+rVV10 relaxation, perturbation theory with a field and Allen–Feldman sums in our DFT code, 3 runs (108 to 112 atoms): 810 to 869 s each on 16 vCPUs (AMD EPYC).", "r²SCAN+rVV10 relaxation, perturbation theory and Allen–Feldman sums in our DFT code, 3 runs (108 to 109 atoms): 577 to 1,441 s each on 16 vCPUs (AMD EPYC)."]}